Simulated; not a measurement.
{"formula": "IrAuIn3", "space_group": "P2", "property": "Mössbauer parameters", "of": {"nucleus": "193Ir"}, "method": {"name": "r²SCAN", "program": "dft", "known_error": "These runs use's own PAW data, which differ from the ground state's."}, "notes": ["Spin–orbit coupling is left out, which can move the gradients at and beside Ir, Au and In. In our tests it moved some heavy elements' by next to nothing, and Bi's in Bi₂Se₃ by over half."], "values": {"sites": {"Ir": {"isomer_shift_mm_per_s": -0.44, "quadrupole_splitting_mm_per_s": -1.49, "Vzz_1e21_V_per_m2": -8.84, "asymmetry": 0.76, "Vzz_axis": "at 26° to its shortest bond (to In)"}}}, "structure": {"cell": {"a": 5.173, "b": 5.259, "c": 8.262, "beta": 91.36}, "sites": [["Ir", "2e", 0.2481, 0, 0.2795], ["Au", "2e", 0.379, 0.636, 0.835], ["In", "1a", 0, 0.8951, 0], ["In", "1c", 0.5, 0.1896, 0], ["In", "2e", 0.1337, 0.4906, 0.2778], ["In", "2e", 0.2518, 0.015, 0.6079]], "relaxed_in": "r²SCAN", "starting_structure": "a calculated one from the Alexandria database"}, "ground_state": {"method": "r²SCAN", "program": "dft", "energy_above_hull_meV_per_atom": 106, "magnetic_order": "none"}, "notes_on_the_results": {"notes": ["The parameters are for atoms at rest. Velocities are for the γ ray of 73 keV. The splitting has the sign of eQVzz, for the ground level's tabulated quadrupole moment Q of +751 mb (Stone, IAEA, INDC(NDS)-0833, 2021).", "By Löwdin's projections in the DFT code, Ir's d orbitals hold 8.27 electrons, and dxy + dx²−y² − (dxz + dyz)/2 − dz² is +0.01, with z along the axis of Vzz. These counts move charge from anions to cations, so they compare only between sites with like neighbours, and to about 0.03 electron. A positive imbalance makes Vzz more positive, but uneven p orbitals, which aren't counted, often outweigh it.", "The isomer shift is against Ir metal, from the density at the nucleus by a straight line that is fitted to the measured shifts of 7 sites. So few sites make the known error itself unsure, and five of them are complex ions, which we calculated in salts of our own choice."]}, "run_times": {"this_property": ["r²SCAN single point with electric field gradients (10 atoms, 1,694 k-points): 2.1 min on 16 vCPUs (Intel Xeon).", "r²SCAN single point with electric field gradients on a coarser k-mesh as a check (10 atoms, 840 k-points): 4.9 min on 4 vCPUs (Intel Xeon).", "r²SCAN single point (10 atoms, 392 k-points): 15 s on 16 vCPUs (AMD EPYC).", "Together these used 58 vCPU-minutes."]}}